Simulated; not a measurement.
{"material": "amorphous Ge₁₃P₁₀S₄₀Te₃₇", "nominal_atomic_percent": {"Ge": 13.0, "P": 10.0, "S": 40.0, "Te": 37.0}, "how_its_cells_were_made": "A learned potential (a NEP) cooled 6 melts of about 100 atoms (starting temperature 1200 K) at 0.7 K/ps, under 0.3 GPa, and another, PET-MAD, annealed them. VASP, in r²SCAN+rVV10 without spin, then relaxed each glass's atoms and volume at 0 K. The melts were cooled under a load, which was chosen to bring six trial glasses near their measured densities. So fast a quench leaves more disorder than a real glass has, and the composition may really crystallise or unmix.", "caution": "Some of these results are doubtful; see the notes after them.", "cell": "Number 5 of 6. One cell's values scatter about the glass's.", "atoms_in_the_cell": {"Ge": 13, "P": 10, "S": 40, "Te": 37}, "structure": {"method": "A learned potential's quench, last relaxed in r²SCAN+rVV10 by our DFT code.", "cubic_cell_side_angstrom": 14.597, "positions_angstrom": {"Ge": [[12.13, 9.82, 8.78], [8.17, 7.14, 6.18], [1.28, 10.5, 4.7], [12.53, 5.01, 2.42], [1.07, 1.65, 8.98], [3.48, 11.14, 2.79], [6.52, 10.8, 4.76], [0.8, 10.85, 8.15], [8.08, 14.01, 10.26], [9.06, 8.22, 9.48], [12.94, 11.53, 5.9], [9.96, 11.05, 11.12], [9.38, 1.81, 7.57]], "P": [[12.37, 0.26, 6.43], [8.93, 4.94, 8.48], [3.76, 10.85, 10.13], [6.96, 4.21, 7.67], [0.92, 5.53, 3.6], [5.25, 1.47, 11.44], [1.06, 3.4, 3.03], [5.21, 12.51, 10.97], [4.41, 10.73, 6.85], [0.69, 2.52, 5.06]], "S": [[13.92, 3.24, 1.88], [13.74, 2.72, 8.38], [9.32, 14.35, 8.38], [6.29, 5.9, 6.7], [14.45, 12.58, 7.15], [14.13, 10.06, 9.81], [9.9, 5.76, 6.87], [13.82, 10.96, 3.94], [10.83, 1.66, 5.87], [3.05, 11.68, 0.69], [10.75, 11.52, 9.06], [5.24, 9.16, 5.63], [9.34, 13.07, 11.87], [2.03, 0.45, 7.42], [8.44, 6.09, 10.14], [5.81, 12.27, 6.28], [8.26, 8.9, 7.55], [3.06, 9.78, 11.56], [5.12, 1.53, 13.48], [7.69, 2.74, 6.34], [13.55, 5.88, 4.26], [9.94, 3.31, 9.23], [5.71, 11.2, 2.69], [6.63, 12.57, 9.4], [8.15, 9.71, 10.86], [5.7, 3.6, 9.02], [1.36, 9.32, 6.63], [0.52, 0.21, 10.63], [7.41, 1.31, 11.14], [2.23, 6.02, 4.97], [12.25, 9.52, 6.6], [11.34, 13.08, 5.7], [2.29, 3.19, 10.04], [11.28, 7.94, 9.64], [4.21, 14.35, 10.66], [5.82, 12.02, 12.74], [2.47, 12.1, 9.04], [2.56, 12.32, 4.48], [2.38, 9.22, 3.24], [4.98, 9.82, 8.77]], "Te": [[14.2, 0.22, 14.43], [9.03, 10.93, 0.6], [8.36, 7.79, 3.7], [14.49, 6.24, 10.08], [7.04, 2.14, 1.88], [2.25, 0.89, 13.82], [10.29, 2.36, 0.76], [1.67, 4.3, 14.33], [12.88, 14.07, 10.29], [13.42, 2.99, 12.6], [11.39, 1.31, 11.88], [0.77, 10.77, 0.56], [3.3, 5.45, 12.53], [11.61, 11.93, 14.59], [13.84, 0.6, 4.35], [6.96, 5.31, 2.95], [4.3, 2.72, 2.58], [3.0, 0.43, 1.88], [4.83, 6.71, 1.87], [9.69, 6.7, 0.18], [5.93, 4.7, 13.19], [8.55, 13.16, 2.28], [14.49, 12.39, 13.14], [0.06, 4.83, 7.65], [6.88, 14.47, 0.33], [6.5, 7.25, 12.5], [9.03, 10.52, 4.69], [12.42, 6.82, 0.55], [1.14, 6.64, 1.31], [2.83, 4.44, 8.08], [11.05, 14.28, 2.21], [9.39, 4.4, 13.36], [5.92, 8.61, 0.33], [3.03, 1.59, 5.37], [10.27, 3.93, 3.01], [11.5, 9.81, 12.76], [12.32, 5.23, 11.38]]}}, "density": {"method": "The volume that VASP's r²SCAN+rVV10 gave after the learned potential's quench.", "known_error": "It was about 4% under the measured density in 32 chalcogenide glasses and films.", "g_per_cm3": 3.88}, "thermal_conductivity": {"method": "Calculated by the harmonic theory of Allen and Feldman, in r²SCAN+rVV10 without spin, by our plane-wave PAW DFT code. That relaxed the cell's atoms again at its volume, to 0.003 eV/Å, and found its force constants by perturbation theory, at 300 eV and Γ. They were interpolated to 4×4×4 wavevectors, with the long-ranged forces of the Born charges. A mode's diffusivity sums its couplings to the others by the heat flux, and we gave that sum's delta function a Gaussian's standard deviation of 0.47 meV, which is four spacings of the lower half of the modes. The modes have Bose–Einstein statistics, and the structure is frozen at every temperature. Anharmonicity, the long free paths of sound waves, any electrons' heat and a film's interfaces are left out.", "known_error": "It usually reads low, and it failed its check on changes. For about 35 chalcogenide glasses and films at room temperature, it gave a median of about 0.75 of the measured value, and 0.6 to 1.15 for eight in ten. Most bulk selenides read about 0.7, as did Ge₂Sb₂Te₅, the best-measured film, while one laboratory's films and two Te-rich glasses mostly read high. It followed the changes among bulk Ge–Ga–Se glasses, but among like tellurides it did worse than assuming none. Other temperatures are unchecked, and many such glasses soften or crystallise below 600 K.", "at_300_k_w_per_m_k": 0.13, "along_x_y_and_z_at_300_k_w_per_m_k": [0.153, 0.126, 0.11], "by_temperature_w_per_m_k": {"100 K": 0.114, "150 K": 0.122, "200 K": 0.126, "250 K": 0.128, "300 K": 0.13, "400 K": 0.131, "500 K": 0.132, "600 K": 0.133}}, "dielectric_response": {"method": "Perturbation theory in r²SCAN+rVV10 by our DFT code, on one shifted k-point, with the ions' part from the harmonic modes at Γ. One soft mode can dominate that part in a cell.", "known_error": "These weren't checked against measurements, and defect levels in a quenched cell's gap can inflate them. In 99 chalcogenide cells the electronic constant was a median 6% above that of a method in VASP, and the static one 9%. In this cell, the program warned that the k-points may be too few for this response.", "electronic_dielectric_constant": 8.62, "static_dielectric_constant": 17.5, "mean_born_charges_e": {"Ge": 2.72, "P": 1.67, "S": -1.45, "Te": 0.16}}, "notes_on_the_results": {"caution": ["Some or all of this glass's cells have partly unmixed, into domains about as wide as a cell. So the values can depend on the cell's size, and needn't be a uniform glass's. "]}, "run_times": ["r²SCAN+rVV10 relaxation, perturbation theory with a field and Allen–Feldman sums in our DFT code (100 atoms): 817 s on 16 vCPUs (AMD EPYC)."]}